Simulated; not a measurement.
{"material": "amorphous Nb₃₅Ti₃₅Zr₃₀ oxide", "nominal_atomic_percent": {"Nb": 11.02, "O": 68.5, "Ti": 11.02, "Zr": 9.45}, "how_its_cells_were_made": "The learned potential PET-MAD-S 1.6 cooled 6 melts of about 100 atoms (starting temperature 3600 to 4300 K) at 78 to 95 K/ps, with its pressure corrected to DFT's, to 45% of their starting temperature, and then to 300 K in a few ps. VASP, in r²SCAN+rVV10 without spin, then relaxed each glass's atoms and volume at 0 K. Springs kept the hot anions from pairing. So fast a quench leaves more disorder than a real glass has, and the composition may really crystallise or unmix.", "cell": "Number 1 of 6. One cell's values scatter about the glass's.", "atoms_in_the_cell": {"Nb": 12, "O": 70, "Ti": 11, "Zr": 9}, "structure": {"method": "A learned potential's quench, last relaxed in r²SCAN+rVV10 by our DFT code.", "cubic_cell_side_angstrom": 10.912, "positions_angstrom": {"Nb": [[3.46, 3.74, 6.8], [4.11, 0.18, 9.07], [0.67, 5.68, 4.29], [2.08, 8.71, 10.26], [8.33, 5.33, 7.44], [9.48, 6.94, 2.35], [0.9, 5.66, 0.43], [4.62, 9.62, 1.83], [8.88, 1.51, 7.25], [0.88, 6.83, 7.57], [0.24, 2.09, 2.1], [8.29, 2.13, 3.7]], "O": [[3.55, 7.49, 9.44], [4.82, 2.33, 2.2], [0.3, 9.23, 10.41], [5.36, 1.1, 4.68], [4.75, 5.38, 8.87], [2.2, 6.91, 0.8], [9.3, 2.71, 1.9], [5.65, 7.64, 7.05], [3.73, 10.91, 2.91], [3.09, 1.14, 10.4], [7.89, 0.47, 3.16], [8.08, 5.77, 1.68], [4.05, 8.73, 5.24], [9.89, 9.29, 4.72], [9.68, 10.83, 6.98], [0.85, 6.87, 9.48], [2.63, 7.49, 7.01], [0.4, 5.74, 2.36], [10.42, 5.51, 7.32], [7.09, 9.45, 5.54], [7.23, 4.48, 8.87], [2.57, 9.87, 8.89], [7.1, 0.58, 7.48], [5.72, 1.38, 9.58], [7.09, 3.33, 0.22], [1.13, 0.08, 4.91], [4.75, 7.66, 1.11], [6.0, 10.35, 0.94], [0.56, 4.1, 5.12], [4.29, 0.55, 7.23], [2.98, 9.56, 0.68], [1.76, 8.68, 3.65], [4.06, 3.37, 4.84], [6.11, 5.71, 0.32], [9.25, 3.52, 7.52], [4.42, 3.8, 0.13], [1.95, 4.94, 7.28], [6.97, 3.44, 3.35], [8.65, 1.5, 9.19], [10.12, 6.7, 0.42], [8.28, 9.33, 8.55], [2.3, 4.93, 10.2], [0.75, 3.01, 8.82], [0.01, 1.71, 0.19], [5.19, 5.11, 2.67], [2.55, 6.13, 4.15], [10.69, 0.19, 2.33], [5.45, 3.01, 7.06], [10.27, 2.17, 3.96], [4.38, 5.43, 6.25], [0.71, 7.13, 5.54], [5.55, 8.71, 3.21], [8.3, 0.66, 0.52], [9.67, 6.28, 4.08], [10.67, 2.02, 6.46], [8.54, 6.42, 9.31], [10.57, 8.26, 7.7], [8.38, 7.05, 6.71], [10.34, 8.67, 2.19], [8.32, 9.09, 0.07], [1.17, 3.69, 1.1], [6.24, 6.61, 4.37], [9.49, 4.12, 10.57], [7.94, 8.16, 2.53], [7.93, 1.99, 5.56], [3.54, 3.02, 8.61], [5.38, 9.79, 9.36], [1.85, 2.1, 3.28], [7.29, 4.72, 6.04], [2.17, 2.47, 6.32]], "Ti": [[5.76, 1.27, 6.43], [2.56, 7.77, 4.98], [0.33, 9.78, 3.7], [8.0, 5.17, 10.63], [5.74, 3.74, 1.5], [5.81, 8.27, 5.2], [0.95, 1.81, 5.04], [4.3, 6.79, 7.72], [3.98, 1.67, 3.59], [0.29, 3.67, 7.24], [9.14, 2.26, 10.85]], "Zr": [[8.73, 10.01, 1.83], [9.61, 8.19, 9.67], [7.23, 10.65, 9.78], [6.25, 6.9, 2.24], [4.09, 6.04, 10.75], [2.11, 2.85, 10.24], [5.72, 4.67, 4.75], [5.58, 3.38, 9.32], [8.83, 9.02, 6.48]]}}, "density": {"method": "The volume that VASP's r²SCAN+rVV10 gave after the learned potential's quench.", "known_error": "It was 4% from the measured density (root mean square) in 45 oxide glasses and dense films.", "g_per_cm3": 4.58}, "thermal_conductivity": {"method": "Calculated by the harmonic theory of Allen and Feldman, in r²SCAN+rVV10 without spin, by our plane-wave PAW DFT code. That relaxed the cell's atoms again at its volume, to 0.003 eV/Å, and found its force constants by perturbation theory, at 500 eV and Γ. They were interpolated to 4×4×4 wavevectors, with the long-ranged forces of the Born charges. A mode's diffusivity sums its couplings to the others by the heat flux, and we gave that sum's delta function a Gaussian's standard deviation of 1.1 meV, which is four spacings of the lower half of the modes. The modes have Bose–Einstein statistics, and the structure is frozen at every temperature. Anharmonicity, the long free paths of sound waves, any electrons' heat and a film's interfaces are left out.", "known_error": "It usually reads low, and it failed its check on films. For about 55 bulk oxide glasses at room temperature, it gave a median 0.8 of the measured value, and 0.65 to 1.1 for eight in ten. About a quarter of those were measured as diffusivities, which we multiplied by our own heat capacities. For 19 oxide and nitride films the median was 0.8 too, but that range was 0.5 to 1.6, and it predicted the changes between one laboratory's films no better than assuming none. In–Zn and In–Ga–Zn oxides read 0.45 to 0.75, and no oxide of Hf or Zr could be checked. Other temperatures are nearly unchecked, and the cold values can be much lower still, as Si₃N₄'s was at 100 K.", "at_300_k_w_per_m_k": 0.92, "along_x_y_and_z_at_300_k_w_per_m_k": [0.887, 0.892, 0.983], "by_temperature_w_per_m_k": {"100 K": 0.435, "150 K": 0.619, "200 K": 0.753, "250 K": 0.85, "300 K": 0.92, "400 K": 1.01, "500 K": 1.06, "600 K": 1.09}}, "dielectric_response": {"method": "Perturbation theory in r²SCAN+rVV10 by our DFT code, on a shifted 2×2×2 mesh, with the ions' part from the harmonic modes at Γ. One soft mode can dominate that part in a cell.", "known_error": "These weren't themselves checked against measurements. In 356 oxide cells both constants were a median 2% above those of a method in VASP, whose static constant erred by about 25% against measured oxides. That one was 1.6 to 1.8 times too high for five of nine films with much La or Zr, and only 0.4 to 0.6 of the four highest measured constants, those of Nb₂O₅, SrTa₂O₆, LaLuO₃ and a bismuth borate.", "electronic_dielectric_constant": 4.91, "static_dielectric_constant": 24.0, "mean_born_charges_e": {"Nb": 5.99, "O": -2.54, "Ti": 5.11, "Zr": 5.52}}, "run_times": ["r²SCAN+rVV10 relaxation, perturbation theory with a field and Allen–Feldman sums in our DFT code (102 atoms): 671 s on 16 vCPUs (AMD EPYC)."]}